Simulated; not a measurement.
{"formula": "Y3ScO6", "space_group": "R-3", "property": "pair of antisites", "of": {"defect": "Sc and Y on each other's sites", "charge": 0}, "method": {"name": "r²SCAN supercell, relaxed in a fixed cell", "program": "dft", "known_error": "It wasn't checked against measurement; in seven tests a larger cell changed it by up to 0.34 eV, and may change it by more where the two atoms aren't neighbours or leave their sites."}, "notes": ["Two nearby atoms of unlike elements, from among Sc and Y, were exchanged in a supercell of 80 atoms that repeats every 11.0 Å, and all atoms were relaxed in the fixed cell.", "Only the neutral defect was calculated, though in a crystal with a gap a charged one may cost less.", "An element's sites are numbered in the order in which the structure lists them.", "The remaining notes are on the crystal's structure and ground state.", "The gap in r²SCAN is typically 20 to 30% too narrow, by our tests."], "structure": {"cell": {"a": 9.444, "c": 10.956}, "sites": [["Y", "18f", 0.0412, 0.267, 0.2058], ["Sc", "3a", 0, 0, 0], ["Sc", "3b", 0, 0, 0.5], ["O", "18f", 0.0277, 0.1856, 0.8797], ["O", "18f", 0.0274, 0.2092, 0.4033]], "relaxed_in": "r²SCAN", "starting_structure": "a calculated one from the Materials Cloud three-dimensional crystals database, as copied in the data set Massive Atomic Diversity"}, "values": {"energy_to_exchange_two_nearby_atoms_eV": 0.47}, "ground_state": {"method": "r²SCAN", "program": "dft", "energy_above_hull_meV_per_atom": 0, "magnetic_order": "none"}, "notes_on_the_results": {"notes": ["The cheapest pair is Sc2–Y (3.41 Å), whose exchange takes 0.47 eV.", "The mean distance to the atoms that were nearest to each site goes from 2.14 to 2.25 Å with Y on Sc2's site and from 2.28 to 2.18 Å with Sc on Y's site.", "The crystal's gap in r²SCAN is 5.20 eV, and the swap leaves no level deep in it, and no free electrons or holes.", "A learned potential (PET-OMat) gave DFT its first guesses, and found no other low minimum by pushing the atoms around this pair, leaving aside any in which it goes back. Also relaxed: Sc1–Y (3.26 Å), 0.56 eV higher."]}, "run_times": {"this_property": ["The learned potential PET-OMat, relaxations of a supercell with an antisite pair (80 atoms, 2 defect positions): 27 s on 16 vCPUs (AMD EPYC).", "r²SCAN relaxation in a fixed cell, 3 runs (80 atoms, 4 k-points, 4 steps): 52 to 98 s each on 16 vCPUs (AMD EPYC), summing to 3.9 min.", "r²SCAN single point, 5 runs (80 atoms): from 51 s to 89 s (both of those: 4 k-points, spin-polarised) on 16 vCPUs (AMD EPYC), summing to 5.6 min.", "r²SCAN single point, 2 runs (20 atoms): 7 s (16 k-points) and 14 s (108 k-points) on 4 vCPUs.", "Together these used 2.7 vCPU-hours.", "Its runs, timed or not, include those on the perfect crystal."]}}